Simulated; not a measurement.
{"formula": "Mn4Ni15Pd", "space_group": "P4/mmm", "property": "relaxed structure and formation energy", "method": {"name": "r²SCAN", "program": "dft", "known_error": "On magnetic metals in our tests, it missed measured formation enthalpies by 0.08 eV per atom and volumes by 2% on average. Its competing phases and elements may have used any of our builds. Put on one zero, their energies agreed within 0.13 meV per atom in nine of ten, but about one magnetic run in fifty ended in another state."}, "notes": ["A learned potential took the relaxation's first steps, and DFT finished it. No distortion of lower symmetry was looked for, except any that an order of spins or orbitals brings, so the crystal may be unstable against one.", "The hull is built from a list of measured and predicted phases of these elements, in the same method. Most of those were relaxed by a learned potential and then loosely by DFT, which in a few left the potential's cell as it was.", "In our tests the cohesive energies of 22 transition metals missed by 0.4 eV per atom on average, and a compound carries its elements' errors in proportion.", "The states at the Fermi level are averaged over about 0.1 eV.", "A label such as Mn1 counts that element's sites, in the structure's order.", "The formation energy is relative to antiferromagnetic δ-Mn (lower in r²SCAN than its usual form), ferromagnetic fcc Ni and fcc Pd (ferromagnetic in r²SCAN, unlike the real metal; the moments lower that metal by about 10 meV per Pd atom).", "Our list of phases has no other structure of this formula, so none was compared.", "r²SCAN can give a metal moments that are too large, or that the real one lacks, and can choose the wrong order."], "values": {"formation_energy_eV_per_atom": -0.15, "energy_above_hull_meV_per_atom": 27, "cohesive_energy_eV_per_atom": 4.49, "band_gap_eV": 0.0, "states_at_fermi_level_per_eV_per_atom": 0.57, "unenhanced_sommerfeld_coefficient_mJ_per_K2_per_mol_of_atoms": 1.34, "density_g_per_cm3": 8.87, "volume_Å3_per_atom": 11.3, "magnetic_order": "ferromagnetic", "kind_of_order_is_decided_in_this_method": true, "net_moment_μB_per_formula_unit": 25.14, "dimensions_of_bonding": 3, "is_polar": false, "nearest_neighbours_Å": {"Mn–Ni": 2.5, "Ni–Ni": 2.5, "Ni–Pd": 2.52}, "neighbours": {"Mn1 and Mn2": "12 Ni at 2.50 to 2.52 Å [cuboctahedron]", "Ni1": "4 Pd at 2.52 Å and 8 Ni at 2.56 Å [cuboctahedron]", "Ni2, Ni3, Ni4 and Ni6": "4 Mn at 2.50 to 2.52 Å and 8 Ni at 2.50 to 2.52 Å [cuboctahedron]", "Ni5": "8 Ni (2 at 2.50, 4 at 2.52 and 2 at 2.56 Å), 2 Mn at 2.52 Å and 2 Pd at 2.56 Å [cuboctahedron]", "Pd": "12 Ni (4 at 2.52 and 8 at 2.56 Å) [cuboctahedron]"}, "shortest_distances_of_other_pairs_Å": {"Mn–Mn": 3.53, "Pd–Pd": 3.56, "Mn–Pd": 3.63}, "lowest_mixture_of_other_formulas": [{"formula": "MnNi3", "space_group": "Pm-3m", "share_of_atoms": 0.644, "formation_energy_eV_per_atom": -0.203, "structure_is_from": "the Materials Project"}, {"formula": "Ni", "share_of_atoms": 0.267}, {"formula": "Mn7Pd9", "space_group": "I4/mmm", "share_of_atoms": 0.089, "formation_energy_eV_per_atom": -0.521, "structure_is_from": "the Materials Project"}], "energy_above_that_mixture_meV_per_atom": 27}, "structure": {"cell": {"a": 3.558, "c": 17.847}, "sites": [["Mn", "2g", 0, 0, 0.2032], ["Mn", "2g", 0, 0, 0.4011], ["Ni", "1c", 0.5, 0.5, 0], ["Ni", "2e", 0, 0.5, 0.5], ["Ni", "2h", 0.5, 0.5, 0.2018], ["Ni", "2h", 0.5, 0.5, 0.4006], ["Ni", "4i", 0, 0.5, 0.1031], ["Ni", "4i", 0, 0.5, 0.3017], ["Pd", "1a", 0, 0, 0]], "relaxed_in": "r²SCAN", "before_relaxation": {"source": "a calculated one from the Alexandria database", "space_group": "P4/mmm", "cell": {"a": 3.581, "c": 17.954}, "sites": [["Mn", "2g", 0, 0, 0.2034], ["Mn", "2g", 0, 0, 0.4012], ["Ni", "1c", 0.5, 0.5, 0], ["Ni", "2e", 0, 0.5, 0.5], ["Ni", "2h", 0.5, 0.5, 0.2028], ["Ni", "2h", 0.5, 0.5, 0.4007], ["Ni", "4i", 0, 0.5, 0.1042], ["Ni", "4i", 0, 0.5, 0.302], ["Pd", "1a", 0, 0, 0]]}}, "notes_on_the_results": {"notes": ["The relaxed crystal is itself among the listed phases, one from Alexandria."]}, "run_times": {"relaxation_and_ground_state": ["The learned potential PET-OMat, first guess at the structure, which DFT may not use (20 atoms): 7 s on 4 vCPUs (Intel Xeon).", "r²SCAN single point, 20 runs (spin-polarised): from 7 s (20 atoms, 50 k-points) to 4.7 min (80 atoms, 64 k-points, light settings) on 16 vCPUs, summing to 23 min.", "r²SCAN single point (20 atoms, 256 k-points, spin-polarised, light settings): 58 s on 4 vCPUs (Intel Xeon 6975P-C).", "r²SCAN relaxation (20 atoms, 256 k-points, spin-polarised, 5 steps): 63 s on 4 vCPUs (AMD EPYC 9R45).", "r²SCAN single point, 8 runs (40 atoms, 128 k-points, spin-polarised, light settings): 66 s to 4.3 min each on 16 vCPUs, summing to 16 min.", "r²SCAN single point with band energies (20 atoms, 1,014 k-points, bands at 124 k-points, spin-polarised): 3.7 min on 4 vCPUs (AMD EPYC).", "Together these used 11 vCPU-hours."]}}